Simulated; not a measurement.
{"material": "C2/m Ni₃Sn₄(20-1) on P2₁/m MoTe₂(001)", "family": "joints between two conductors", "design": {"substrate": "MoTe2 P2_1/m", "film": "Ni3Sn4", "fit": 1}, "method": "One abrupt interface between two stoichiometric slabs in vacuum, at 0 K, with the film strained to the substrate. Indices are on the axes of each space group's standard setting. Each crystal was relaxed beforehand in r²SCAN+rVV10 in VASP. The learned potential PET-MAD ranked its faces and endings, and with D3 chose the arrangement, and but for magnetic metals and some other magnets set the film's thinning and inner displacements and each slab's far face, which DFT holds as they are. r²SCAN+rVV10 in our DFT code (PAW, 480 eV, dipole correction) relaxed up to 6 Å on each side of the interface, and the same atoms of each slab alone, for up to three pairs of endings. The values are those of the pair with the highest work of separation less the cost of its two cuts, which is the potential's less what the bare slabs gain in DFT.", "check_against_measurements": {"summary": "The works were compared with published values for 30 pairs. The 6 pairs of solid elements, whose values rest on estimated surface energies, were 0.27 J/m² off (root mean square), but the 24 of a metal on a carbide, nitride or boride, mostly measured as liquid drops and then raised by 28% (the median by which the solid metals' calculated surface energies exceed their liquids' measured surface tensions), were 1.3 J/m² too high on average, and their differences hardly beat predicting none (1.15 against 1.26 J/m²). The work functions of 41 faces, nearly all of elements, were 0.31 eV off, and 0.11 eV too low on average. Works between other compounds, and the distance, are unchecked. About a fifth of the library was added after this comparison: most of its magnets, ordered alloys and semimetals, every crystal of over 24 atoms, and those with Pr, Nd or a noble gas.", "properties": {"work of separation": {"bar": "missed, with an error in a change of 1.18 J/m², against a bar of 0.45 and 1.44 for predicting no change", "least_change_taken_as_resolved": "1.45 J/m²"}, "contact potential": {"bar": "missed, with an error in a change of 0.41 eV, against a bar of 0.30 and 0.82 for predicting no change", "least_change_taken_as_resolved": "0.45 eV"}}}, "warnings": ["Nothing tests how far the two crystals would react in time, or whether this interface could be grown. Other faces, endings or oxygen contents can give very different values."], "caution": "Some of these results are doubtful; see the notes after them.", "substrate": {"formula": "MoTe2", "space_group": "P2_1/m", "lattice_lengths_A": [6.331, 3.497, 14.167], "face": "(001)", "cells_in_the_ending": 1, "outer_planes_before_relaxing": "Te, Te at 0.6 Å, Mo₂ at 2.1 Å", "on_the_relaxed_bare_face": "each element's outermost atom lies at a depth of 0.0 Å for Te and 1.9 Å for Mo", "bare_work_function_eV": 4.77}, "film": {"formula": "Ni3Sn4", "space_group": "C2/m", "lattice_lengths_A": [12.135, 4.041, 5.201], "face": "(20-1)", "cells_in_the_ending": 1, "outer_planes_before_relaxing": "Sn, Ni at 0.3 Å, Ni at 0.7 Å, Ni at 1.2 Å", "on_the_relaxed_bare_face": "each element's outermost atom lies at a depth of 0.0 Å for Sn and 0.5 Å for Ni", "note": "The lattice lengths are the unstrained crystal's, and the bare levels the strained film's.", "bare_work_function_eV": 4.45}, "fit": "3 cells of Ni₃Sn₄(20-1) on 4 of MoTe₂(001), with [1-32] along [1-20], in 88.6 Å² and 111 atoms; the film is strained by +4.5% and +1.7% in the plane and −1.4% along its normal", "values": {"work_of_separation_J_per_m2": 0.75, "shortest_distance_across_A": 2.54, "contact_potential_eV": -0.31}, "standard_errors": {}, "definitions": {"work_of_separation_J_per_m2": "The energy to part the interface into two relaxed slabs, with the film still strained.", "shortest_distance_across_A": "The shortest distance between an atom of the substrate and one of the film.", "contact_potential_eV": "The film's work function less the substrate's, on the bare faces that join."}, "search": ["the learned potential PET-MAD, with D3's dispersion, relaxed 96 placings of 6 pairs of endings, and has a work of separation of 0.97 J/m² for this one", "MoTe₂ ends, before relaxing and in one cell of its face, in Te, Te at 0.6 Å, Mo₂ at 2.1 Å", "Ni₃Sn₄ ends, before relaxing and in one cell of its face, in Sn, Ni at 0.3 Å, Ni at 0.7 Å, Ni at 1.2 Å"], "other_endings": ["in the same DFT with MoTe₂ ending in another arrangement of the same planes, which ranks 0.00 J/m² behind: contact potential −0.32 eV and work of separation 0.75 J/m², with a bare work function of 4.77 eV for MoTe₂ and Ni–Te nearest across (its joined cell's furthest atom, of Sn, moved 1.12 Å)", "in the same DFT with Ni₃Sn₄ ending in Sn₂, Sn at 1.6 Å, Ni at 1.9 Å, Ni at 2.4 Å, which ranks 0.35 J/m² behind: contact potential −0.04 eV and work of separation 0.40 J/m², with a bare work function of 4.73 eV for Ni₃Sn₄ and Sn–Te nearest across (its joined cell's furthest atom, of Sn, moved 0.59 Å)", "another pair of endings ties with the first, in this ranking or in the potential's alone, so its values could have come first"], "bonding": "shortest distance across 2.54 Å (Ni–Te, the film's atom first); contacts within 1.17 times their covalent radii and 0.7 Å of both atoms' shortest: Ni–Te 5.6 per nm² at 2.54–2.87 Å, Sn–Te 4.5 per nm² at 2.89–3.13 Å", "structure": {"cell_A": [[6.995, 6.331, 0.0], [-6.995, 6.331, 0.0], [0.0, 0.0, 38.4]], "symbols": "Te Te Mo Mo Te Te Te Te Mo Mo Te Te Te Te Mo Mo Te Te Te Te Mo Mo Te Te Te Te Mo Mo Te Te Te Te Mo Mo Te Te Te Te Mo Mo Te Te Te Te Mo Mo Te Te Sn Sn Sn Ni Ni Ni Sn Sn Sn Sn Ni Ni Ni Sn Sn Sn Sn Ni Ni Ni Sn Sn Sn Sn Ni Ni Ni Sn Sn Sn Sn Ni Ni Ni Sn Sn Sn Sn Ni Ni Ni Sn Sn Sn Sn Ni Ni Ni Sn Sn Sn Sn Ni Ni Ni Sn Sn Sn Sn Ni Ni Ni Sn", "substrate_atoms": 48, "positions_from_the_learned_potential_A": [[4.38, 5.04, 6.88], [-0.87, 8.23, 7.45], [-0.87, 10.71, 8.83], [-2.62, 6.66, 9.03], [-2.62, 9.13, 10.38], [6.12, 6.0, 10.98], [-0.92, 9.81, 13.95], [4.38, 6.58, 14.54], [4.2, 4.11, 15.91], [-0.7, 8.1, 15.96], [6.14, 5.58, 17.22], [-2.6, 8.55, 17.82], [0.88, 5.04, 6.88], [-4.37, 8.23, 7.45], [2.63, 4.38, 8.83], [-6.12, 6.66, 9.03], [0.88, 2.8, 10.38], [2.62, 6.0, 10.98], [2.67, 3.43, 13.83], [0.98, 6.56, 14.4], [1.18, 4.15, 15.91], [-4.48, 8.09, 15.92], [2.65, 5.67, 17.72], [0.93, 2.43, 17.99], [0.88, 11.37, 6.88], [2.63, 8.23, 7.45], [-4.37, 4.38, 8.83], [0.87, 6.66, 9.03], [0.88, 9.13, 10.38], [-4.37, 6.0, 10.98], [2.61, 9.61, 13.76], [-6.15, 6.59, 14.36], [1.01, 10.42, 15.75], [2.59, 8.08, 16.06], [-4.4, 5.67, 17.26], [0.92, 8.87, 17.97], [-2.62, 5.04, 6.88], [-0.87, 1.9, 7.45], [-0.87, 4.38, 8.83], [4.37, 6.66, 9.03], [-2.62, 2.8, 10.38], [-0.87, 6.0, 10.98], [-0.78, 3.5, 14.01], [-2.63, 6.63, 14.39], [-2.81, 4.12, 15.72], [-0.82, 1.81, 16.05], [-0.84, 5.58, 17.02], [-2.64, 2.64, 17.9], [-0.12, 5.65, 31.52], [2.19, 3.55, 31.28], [4.32, 5.66, 29.9], [1.64, 5.66, 29.54], [-1.19, 5.66, 29.24], [3.09, 3.54, 28.74], [0.34, 3.54, 28.63], [2.57, 5.66, 27.16], [-2.1, 5.65, 26.88], [0.12, 3.55, 25.59], [4.36, 5.64, 25.27], [1.59, 5.66, 24.87], [-1.21, 5.66, 24.43], [3.06, 3.55, 24.12], [-1.82, 3.57, 22.79], [0.63, 5.65, 22.57], [2.75, 3.52, 21.13], [0.01, 3.55, 21.0], [-2.65, 7.81, 20.35], [1.6, 5.64, 20.22], [-1.06, 5.64, 19.9], [-0.12, 1.43, 31.52], [-4.8, 5.66, 31.28], [-2.68, 7.77, 29.9], [-5.36, 7.77, 29.54], [-1.19, 1.44, 29.24], [-3.9, 5.65, 28.74], [0.34, 11.99, 28.63], [-4.42, 7.77, 27.16], [4.9, 7.76, 26.88], [0.12, 11.99, 25.59], [-2.64, 7.75, 25.27], [-5.4, 7.77, 24.87], [-1.2, 1.46, 24.46], [-3.93, 5.65, 24.18], [5.28, 5.65, 22.88], [0.68, 1.44, 22.65], [-4.26, 5.64, 20.29], [0.25, 11.98, 21.15], [-2.66, 3.48, 20.38], [1.44, 1.5, 20.27], [-1.17, 1.26, 20.22], [-0.12, 9.87, 31.52], [2.19, 7.77, 31.28], [-2.68, 3.55, 29.9], [1.64, 9.88, 29.54], [-1.19, 9.88, 29.24], [3.09, 7.76, 28.74], [0.34, 7.76, 28.63], [2.57, 9.88, 27.16], [-2.1, 9.87, 26.88], [0.12, 7.77, 25.59], [-2.64, 3.53, 25.27], [1.59, 9.88, 24.87], [-1.2, 9.84, 24.46], [3.05, 7.76, 24.13], [-1.82, 7.74, 22.78], [0.64, 9.86, 22.64], [2.72, 7.78, 21.14], [0.01, 7.75, 20.99], [4.17, 5.67, 20.59], [1.42, 9.8, 20.27], [-1.18, 10.09, 20.12]], "relaxed_positions_A": [[4.38, 5.04, 6.88], [-0.87, 8.23, 7.45], [-0.87, 10.71, 8.83], [-2.62, 6.66, 9.03], [-2.62, 9.13, 10.38], [6.12, 6.0, 10.98], [-0.93, 9.74, 14.02], [4.37, 6.52, 14.65], [4.3, 4.05, 16.03], [-0.81, 8.06, 16.11], [6.13, 5.58, 17.44], [-2.61, 8.53, 18.03], [0.88, 5.04, 6.88], [-4.37, 8.23, 7.45], [2.63, 4.38, 8.83], [-6.12, 6.66, 9.03], [0.88, 2.8, 10.38], [2.62, 6.0, 10.98], [2.68, 3.4, 13.96], [0.95, 6.5, 14.57], [1.11, 4.05, 16.01], [-4.36, 8.05, 16.05], [2.6, 5.61, 17.74], [0.96, 2.32, 18.08], [0.88, 11.37, 6.88], [2.63, 8.23, 7.45], [-4.37, 4.38, 8.83], [0.87, 6.66, 9.03], [0.88, 9.13, 10.38], [-4.37, 6.0, 10.98], [2.56, 9.64, 13.91], [-6.15, 6.54, 14.53], [0.88, 10.37, 15.9], [2.62, 8.08, 16.16], [-4.39, 5.63, 17.35], [0.91, 8.79, 18.08], [-2.62, 5.04, 6.88], [-0.87, 1.9, 7.45], [-0.87, 4.38, 8.83], [4.37, 6.66, 9.03], [-2.62, 2.8, 10.38], [-0.87, 6.0, 10.98], [-0.81, 3.4, 14.1], [-2.62, 6.53, 14.48], [-2.79, 4.03, 15.86], [-0.89, 1.76, 16.19], [-0.87, 5.54, 17.22], [-2.66, 2.58, 18.07], [-0.11, 5.58, 31.75], [2.19, 3.48, 31.51], [4.32, 5.58, 30.13], [1.64, 5.58, 29.77], [-1.19, 5.58, 29.47], [3.09, 3.47, 28.97], [0.34, 3.47, 28.86], [2.57, 5.58, 27.39], [-2.1, 5.58, 27.11], [0.12, 3.48, 25.81], [4.36, 5.57, 25.5], [1.59, 5.59, 25.1], [-1.21, 5.59, 24.69], [3.06, 3.5, 24.29], [-1.81, 3.49, 23.02], [0.61, 5.57, 22.8], [2.75, 3.45, 21.31], [-0.02, 3.47, 21.24], [-2.66, 7.72, 20.53], [1.6, 5.57, 20.44], [-1.08, 5.55, 20.1], [-0.11, 1.36, 31.75], [-4.8, 5.59, 31.51], [-2.68, 7.69, 30.13], [-5.36, 7.69, 29.77], [-1.19, 1.36, 29.47], [-3.9, 5.58, 28.97], [0.34, 11.91, 28.86], [-4.42, 7.69, 27.39], [4.9, 7.69, 27.11], [0.12, 11.92, 25.81], [-2.64, 7.68, 25.5], [-5.4, 7.7, 25.1], [-1.18, 1.39, 24.71], [-3.93, 5.58, 24.42], [5.33, 5.58, 23.12], [0.71, 1.37, 22.84], [-4.3, 5.56, 20.34], [0.24, 11.91, 21.35], [-2.68, 3.41, 20.55], [1.43, 1.46, 20.42], [-1.17, 1.2, 20.45], [-0.11, 9.8, 31.75], [2.19, 7.7, 31.51], [-2.68, 3.47, 30.13], [1.64, 9.8, 29.77], [-1.19, 9.8, 29.47], [3.09, 7.69, 28.97], [0.34, 7.69, 28.86], [2.57, 9.8, 27.39], [-2.1, 9.8, 27.11], [0.12, 7.7, 25.81], [-2.64, 3.46, 25.5], [1.59, 9.81, 25.1], [-1.19, 9.76, 24.71], [3.06, 7.67, 24.3], [-1.81, 7.67, 23.01], [0.69, 9.79, 22.84], [2.72, 7.7, 21.33], [-0.04, 7.67, 21.22], [4.18, 5.59, 20.85], [1.41, 9.69, 20.41], [-1.18, 9.98, 20.39]], "largest_force_eV_per_A": 0.064}, "notes_on_the_results": {"warnings": ["MoTe₂ has few states at its Fermi level, which its faces, strain or doping can therefore move, and it's calculated without spin–orbit coupling."]}, "run_times": ["structure search with the learned potential PET-MAD and D3 (111 atoms): 300 s on 16 vCPUs (AMD EPYC).", "r²SCAN+rVV10 relaxation of a slab in our DFT code, 7 runs (48 to 111 atoms): 32 to 792 s each on 16 vCPUs (AMD EPYC).", "r²SCAN+rVV10 single point of a slab in our DFT code, 3 runs (111 atoms): 308 to 386 s each on 60 vCPUs (AMD EPYC).", "r²SCAN+rVV10 single point of a slab in our DFT code, 4 runs (48 to 63 atoms): 125 to 219 s each on 16 vCPUs (AMD EPYC, Intel Xeon)."]}